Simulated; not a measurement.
{"reaction": "Co(CO)3(NO) → Co(CO)2(NO) + CO", "what": "Loss of CO from tricarbonyl(nitrosyl)cobalt as a neutral molecule, in the gas", "ligands": {"CO": "carbonyl", "NO": "nitrosyl"}, "about": "Each species is calculated as one uncharged molecule in vacuum, in its lowest form found, whatever its form in a real solid, liquid or vapour. Molecules are chosen to fill series, and some have never been made.", "series": ["Loss of CO from M(CO)3(NO) as a neutral molecule, in the gas", "Loss of L from Co(CO)2(NO)L as a neutral molecule, in the gas"], "method": {"program": "The DFT code, in Gaussian basis sets, with all electrons and scalar relativity (X2C).", "structures": "Shapes, conformers and spins were searched with the learned potential OrbMol-v2. The lowest few of each spin were then relaxed in PBE0-D3(BJ), which also gave the harmonic vibrations. That used x2c-TZVPPall on C and H, and the energies' basis on other atoms.", "energies": "Single points on those structures, each with a search for lower electronic states, in x2c-TZVPPall (quadruple zeta from K on) with added diffuse functions, and with no counterpoise correction. Open shells are unrestricted, and so is a singlet where that lowers it. Each species has the spin that is lowest in ωB97M-V, which is the main method. ωB97M(2) is a double hybrid. Its second-order term can fail badly for a partly filled d shell, above all in the first row.", "thermal_terms": "An ideal gas at 1 bar, of rigid rotors with PBE0-D3(BJ)'s unscaled harmonic vibrations. The entropy of modes under about 100 cm⁻¹ is damped by Grimme's formula. Only one conformer counts, so entropies and free energies of floppy molecules are rough. All the methods share these terms, and the spin–orbit shift.", "charges_and_bond_orders": "Intrinsic charges and spin populations come from the DFT code's own form of intrinsic atomic orbitals, and bond orders are Wiberg–Mayer indices in similar orbitals.", "spin_orbit_coupling": "Only degenerate radicals' first-order lowering is counted, from their PBE0 orbitals, or for a free atom from the DFT code's built-in PBE atom."}, "check_against_measurements": "On 25 measured binding enthalpies of neutral ligands (mostly CO on transition metals, and amines and ethers on group 13), ωB97M-V is off by a mean of 13 kJ/mol (12%), and misses the marks that were set beforehand. Its changes between like molecules are 52% off, and 23 of the 27 clear ones have the right sign. The other methods' mean errors are PBE0-D3(BJ) 14% (a miss), r²SCAN-D4 17% (a miss), ωB97M(2) 27% (a miss), CCSD(T) 9.9% on 18. CCSD(T)'s leaves out 2 cases with a free Cu atom or opposed spins, withheld by a rule made after this check showed that such values can be far off.", "check_of_the_search": "Of 139 random reactions that were searched again, with 2.5 times the effort and other random starts, 0 of 263 species and 2 of 32 saddles came out over 4 kJ/mol lower. The largest fall in a barrier was 41 kJ/mol (13%). The reaction enthalpies moved by a mean of 0.1 kJ/mol (0.04%). That leaves out 1 whose repeat hadn't ended.", "doubts": ["Some of these results are doubtful; see the notes after them."], "products_less_reactants": {"enthalpy_at_298_K_kJ_per_mol": {"ωB97M-V": 116.7, "PBE0-D3(BJ)": 143.3, "r²SCAN-D4": 189.6, "ωB97M(2)": 267.0}, "agreement": "The 4 values agree on its sign. They span 150 kJ/mol, or 129% of ωB97M-V's.", "no_value": {"CCSD(T)": "A species has opposed spins, which this run wasn't set up to hold."}, "its_parts_kJ_per_mol": {"ωB97M-V electronic energy": 124.7, "spin–orbit shift": 0.0, "PBE0-D3(BJ) zero-point energy": -11.3, "heating to 298 K": 3.4}, "PBE0-D3(BJ)_entropy_at_298_K_J_per_mol_K": 167, "ωB97M-V_Gibbs_energy_at_1_bar_kJ_per_mol": {"298 K": 67, "500 K": 32, "700 K": -2}, "D3(BJ)_dispersion's_part_of_PBE0's_value_kJ_per_mol": 7.4}, "the_broken_bond_in_PBE0-D3(BJ)": {"ligand": "CO", "distances_Å": {"Co–C": 1.803}, "bond_order": 0.65, "relaxed_force_constant_N_per_m": 228, "ligand's_intrinsic_charge_e": -0.15, "ligand's_Bader_charge_e": -0.13, "electronic_energy_to_part_the_unrelaxed_fragments_kJ_per_mol": 171, "their_relaxation_afterwards_kJ_per_mol": {"the rest": -19, "the ligand": -1}}, "ceilings_on_the_rate": {"method": "A rough ceiling, as no path was searched: the equilibrium constant, times the rate at which the two products would rejoin if every collision of hard spheres 5 Å across did so, and at most kT/h. A barrier to rejoining, a change of spin or the need to line up makes the real rate lower, perhaps by powers of ten. It's the forward rate alone, in the high-pressure limit, so a small molecule at a reactor's pressure can be far slower, and a surface far faster. The rates aren't checked against measurements, and an error of 10 kJ/mol changes one 8-fold at 300 °C. The methods share their entropies, whose error can be tenfold too, and isn't in the spread.", "200 °C": {"log10_of_the_rate_per_s": {"ωB97M-V": 5.8, "PBE0-D3(BJ)": 2.9, "r²SCAN-D4": -2.2, "ωB97M(2)": -10.7}, "spread_across_methods_in_powers_of_ten": 16.6, "in_ωB97M-V": {"set_by": "the products' parting", "ΔH_kJ_per_mol": 116, "log10_of_the_prefactor_of_exp(−ΔH/RT)_per_s": 18.6}}, "300 °C": {"log10_of_the_rate_per_s": {"ωB97M-V": 8.1, "PBE0-D3(BJ)": 5.7, "r²SCAN-D4": 1.4, "ωB97M(2)": -5.6}, "spread_across_methods_in_powers_of_ten": 13.7, "in_ωB97M-V": {"set_by": "the products' parting", "ΔH_kJ_per_mol": 115, "log10_of_the_prefactor_of_exp(−ΔH/RT)_per_s": 18.6}}, "400 °C": {"log10_of_the_rate_per_s": {"ωB97M-V": 9.6, "PBE0-D3(BJ)": 7.6, "r²SCAN-D4": 4.0, "ωB97M(2)": -2.0}, "spread_across_methods_in_powers_of_ten": 11.7, "in_ωB97M-V": {"set_by": "the products' parting", "ΔH_kJ_per_mol": 114, "log10_of_the_prefactor_of_exp(−ΔH/RT)_per_s": 18.5}}}, "species": [{"species": "Co(CO)3(NO)", "name": "tricarbonyl(nitrosyl)cobalt", "formula": "C3CoNO4", "spin": "singlet", "⟨S²⟩_in_ωB97M-V": 0.511, "starts_relaxed": {"by the learned potential": 16, "by DFT, until clearly higher": 1}, "in_PBE0-D3(BJ)": {"bonds_to_the_centre": [{"ligand": "CO", "count": 3, "distances_Å": {"Co–C": 1.802}, "bond_order": 0.66, "relaxed_force_constant_N_per_m": 229, "ligand's_intrinsic_charge_e": -0.15}, {"ligand": "NO", "count": 1, "distances_Å": {"Co–N": 1.649}, "bond_order": 1.01, "relaxed_force_constant_N_per_m": 330, "ligand's_intrinsic_charge_e": -0.24}], "angles_degrees": {"C–Co–C": [102], "C–Co–N": [116]}, "centre's_charge_e": {"intrinsic": 0.7, "Bader": 0.7}, "centre's_intrinsic_spin_population": 0.79, "dipole_moment_D": 0.15, "highest_filled_level_eV": -7.12, "orbital_gap_eV": 5.08, "zero_point_energy_kJ_per_mol": 85.8, "entropy_at_298_K_J_per_mol_K": 400, "strongest_harmonic_infrared_bands_[cm⁻¹,km/mol]": [[499, 56], [593, 115], [1935, 1392], [2138, 1946], [2191, 271]], "atoms_Å": "Co 0.000 0.000 0.000; C 1.402 -0.715 -0.878; O 2.299 -1.150 -1.419; C -1.084 0.484 -1.357; O -1.766 0.812 -2.201; C -0.827 -1.466 0.645; O -1.347 -2.377 1.077; N 0.349 1.175 1.103; O 0.588 1.993 1.874"}}, {"species": "Co(CO)2(NO)", "name": "dicarbonyl(nitrosyl)cobalt", "formula": "C2CoNO3", "spin": "singlet", "⟨S²⟩_in_ωB97M-V": 1.048, "starts_relaxed": {"by the learned potential": 16, "by DFT, until clearly higher": 6}, "in_PBE0-D3(BJ)": {"bonds_to_the_centre": [{"ligand": "CO", "count": 2, "distances_Å": {"Co–C": 1.808}, "bond_order": 0.74, "relaxed_force_constant_N_per_m": 226, "ligand's_intrinsic_charge_e": -0.16}, {"ligand": "NO", "count": 1, "distances_Å": {"Co–N": 1.682}, "bond_order": 0.94, "relaxed_force_constant_N_per_m": 304, "ligand's_intrinsic_charge_e": -0.35}], "angles_degrees": {"C–Co–C": [108], "C–Co–N": [121]}, "centre's_charge_e": {"intrinsic": 0.67, "Bader": 0.75}, "centre's_intrinsic_spin_population": 1.34, "dipole_moment_D": 1.57, "highest_filled_level_eV": -6.55, "orbital_gap_eV": 3.68, "zero_point_energy_kJ_per_mol": 61.1, "entropy_at_298_K_J_per_mol_K": 370, "strongest_harmonic_infrared_bands_[cm⁻¹,km/mol]": [[396, 42], [469, 74], [1877, 1024], [2114, 1407], [2177, 461]], "atoms_Å": "Co 0.000 0.000 0.000; C -0.309 1.130 -1.377; O -0.464 1.918 -2.178; C 1.664 -0.680 -0.195; O 2.744 -1.023 -0.256; N -0.623 0.320 1.529; O -0.992 0.613 2.592"}}, {"species": "CO", "name": "carbon monoxide", "formula": "CO", "smiles": "[C-]#[O+]", "spin": "singlet"}], "notes_on_the_results": {"doubts": ["Without the double hybrid the functionals' values of the reaction energy still span 73 kJ/mol, and no CCSD(T) decides between them.", "The reaction energy by ωB97M(2) lies 77 kJ/mol outside the range of ωB97M-V, PBE0-D3(BJ) and r²SCAN-D4. Either side may be wrong, as where one determinant describes a species badly.", "In ωB97M-V, Co(CO)3(NO) is a mixture of spins (⟨S²⟩ is 0.51, against 0.00 for a pure singlet), and its energy isn't corrected for that.", "The DFT code warned of Co(CO)3(NO) in r²SCAN-D4 (changed spin), so that method's value is less sure.", "In ωB97M-V, Co(CO)2(NO) is a mixture of spins (⟨S²⟩ is 1.05, against 0.00 for a pure singlet), and its energy isn't corrected for that.", "The DFT code warned of Co(CO)2(NO) in r²SCAN-D4 (changed spin), so that method's value is less sure."]}, "run_times": ["search over shapes, conformers and spins, with the learned potential OrbMol-v2, 3 runs (2 to 9 atoms): 11 to 53 s each on 4 vCPUs (AMD EPYC, Intel Xeon).", "PBE0-D3(BJ) relaxations and vibrations, in the DFT code, 3 runs (2 to 9 atoms): 6 to 2,019 s each on 4 vCPUs (AMD EPYC).", "single points in four functionals, with PBE0's charges and bond orders, in the DFT code, 3 runs (2 to 9 atoms): 9 to 286 s each on 4 vCPUs (AMD EPYC).", "CCSD(T) in a triple-zeta basis, and MP2 in a quadruple-zeta one, in the DFT code, 2 runs (9 atoms): 985 to 1,223 s each on 16 vCPUs (AMD EPYC, Intel Xeon).", "CCSD(T) in a triple-zeta basis, and MP2 in a quadruple-zeta one, in the DFT code, 2 runs (7 atoms): 243 to 324 s each on 8 vCPUs (AMD EPYC).", "CCSD(T) in a triple-zeta basis, and MP2 in a quadruple-zeta one, in the DFT code (2 atoms): 3 s on 4 vCPUs (AMD EPYC).", "PBE0-D3(BJ) single points of the two unrelaxed fragments, in the DFT code (7 atoms): 49 s on 4 vCPUs (AMD EPYC)."]}